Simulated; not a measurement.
{"formula": "Cd4Te3Se", "space_group": "R3m", "property": "point defect", "of": {"defect": "Te vacancy", "site": ["Te", "3a", 0, 0, 0.9364]}, "method": {"name": "DD-RSH-CAM supercell at one k-point, with the atoms held where r²SCAN+rVV10 left them after a search in PBEsol, and corrected for its size", "program": "VASP 6.6.1, with our DFT code for the band gap and the permittivities, and pydefect 0.10.1 for the correction", "known_error": "Seven anion vacancies' levels were 0.2 eV from measured ones on average."}, "notes": ["Charges from +2 to −2 were calculated, in a supercell of 56 atoms whose images lie 12.0 Å apart. There, at one mean-value k-point, away from Γ, VASP relaxed 15 defect structures with PBEsol, and then, with r²SCAN+rVV10, the best at each charge that the defect held. A relaxation stops, often at its first step in the second functional, once it is predicted to gain under 4 meV more in the first or 8 meV in the second, and that gain is counted. One that runs out of steps may have up to 50 meV left. The size correction (after Kumagai and Oba) uses a static permittivity of 10.5 to 10.6 by axis. Of three sites it is on the one that is lowest at a charge of +2, by 0.04 and 0.05 eV in PBEsol. Its other charges were started only there, and on another site its levels may differ.", "The remaining notes are on the crystal's structure and ground state.", "Without spin–orbit coupling, a narrow gap in r²SCAN+rVV10 of a compound of Sb, Te, Hg or Tl can be too wide as well as too narrow.", "With spin–orbit coupling a gap in r²SCAN+rVV10 is usually too narrow, so it needn't be nearer the real one than the gap without."], "values": {"host_band_gap_eV": 1.58, "stable_charges": [2, 0], "transition_levels": [{"charges": "+2/0", "above_valence_band_eV": 0.97, "below_conduction_band_eV": 0.6}]}, "structure": {"cell": {"a": 4.536, "c": 44.43}, "sites": [["Cd", "3a", 0, 0, 0], ["Cd", "3a", 0, 0, 0.2473], ["Cd", "3a", 0, 0, 0.4948], ["Cd", "3a", 0, 0, 0.7424], ["Te", "3a", 0, 0, 0.184], ["Te", "3a", 0, 0, 0.4315], ["Te", "3a", 0, 0, 0.9364], ["Se", "3a", 0, 0, 0.6829]], "relaxed_in": "r²SCAN+rVV10", "starting_structure": "a calculated one from the Alexandria database"}, "ground_state": {"method": "r²SCAN+rVV10", "program": "our DFT code", "energy_above_hull_meV_per_atom": 14, "magnetic_order": "none"}, "notes_on_the_results": {"notes": ["VASP then ran DD-RSH-CAM on five of the defect's structures and on the perfect cell, with the atoms held. Those are the states that were stable in r²SCAN or might become so, and the hybrid hasn't tested any other charge. The valence-band top is the perfect cell's highest level, moved by r²SCAN's step from its k-point to the true top, and the gap of 1.6 eV is DD-RSH-CAM's by our DFT code. These values leave out spin–orbit coupling, which narrows the ground state's gap by 0.26 eV. DD-RSH-CAM's share of exact exchange falls from 100% at short range to 14% at long range, which is the inverse of the crystal's electronic permittivity, and is half way between at 0.4 Å.", "As the Fermi level rises through the gap, the defect's charge goes from +2 to 0. (+2/0) lies 0.97 eV above the valence-band top and 0.60 eV below the conduction-band bottom. It takes more than one electron at once (negative U), and there the charge +1 lies 0.54 eV higher by a hydrogen-like estimate. No negative state was found to be stable in the gap (though the crossing (0/−1) lies only 0.33 eV inside the conduction band).", "Counting from the valence-band top, the study from r²SCAN+rVV10's energies, in HSE06's gap of 1.2 eV, has (+2/0) at 0.61 eV. That puts (+2/0) 0.59 eV below HSE06's conduction-band bottom.", "At a charge of +2, its 4 nearest Cd (at first 2.81 Å away) move about 0.6 Å outwards. At a charge of 0, its 4 nearest Cd (at first 2.81 Å away) move by up to 0.5 Å outwards and 0.8 Å inwards.", "The remaining notes are on the crystal's structure and ground state.", "Another structure of this formula, one from the Materials Project in space group Pmm2, lies 6 meV per atom below the crystal."]}, "run_times": {"this_property": ["Our DFT code, r²SCAN DFPT permittivity and Born charges with their ground state (8 atoms, 128 k-points, 432-point k-mesh for the density and further k-points of its own for the field's response): 1.9 min on 16 vCPUs (AMD EPYC).", "Our DFT code, RPA@r²SCAN dielectric matrix at one q-point with its ground state (8 atoms, 4 k-points, 1,101 empty bands, 150 eV screening cutoff): 22 s on 16 vCPUs (AMD EPYC).", "Our DFT code, DD-RSH-CAM single point (8 atoms, 100 k-points): 1.8 min on 16 vCPUs (AMD EPYC).", "Our DFT code, r²SCAN single point, 2 runs (8 atoms): 11 s (49 k-points) and 16 s (128 k-points) on 4 vCPUs (AMD EPYC).", "Our DFT code, r²SCAN single point with band energies, 3 runs (8 atoms, 100 k-points): from 12 s (bands at 3 k-points) to 24 s (bands at 59 k-points) on 4 vCPUs, summing to 59 s.", "Our DFT code, HSE06 single point (8 atoms, 100 k-points): 95 s on 16 vCPUs (AMD EPYC).", "Our DFT code, r²SCAN DFPT Γ-point phonons, permittivity and Born charges with their ground state (8 atoms, 100 k-points, 675-point k-mesh for the density and further k-points of its own for the field's response): 1.9 min on 16 vCPUs (AMD EPYC).", "pydefect, finite-size charge corrections, 20 runs: 2 to 3 s each on 4 vCPUs, summing to 42 s.", "Its runs, timed or not, include those on the perfect crystal, and the semilocal search for the defect's structures."]}}